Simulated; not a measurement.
{"formula": "Mg16Al12P", "space_group": "R3m", "property": "orbital make-up of the electronic states", "method": {"name": "r²SCAN, with Löwdin's projections of the states", "program": "our DFT code", "known_error": "In our tests on 61 crystals, our DFT code and VASP agreed within 0.05 eV on a centre and 1 point on a share nine times in ten, but another choice of orbitals often changes a share by 10 to 60% of itself, and typically moves a centre by 0.1 eV, or by 0.3 for an early metal's d and 0.7 for a metal's p."}, "notes": ["Our DFT code projects the states on free atoms' orbitals, made orthogonal by Löwdin's method, and our own script averages over energy, so counts and shares are approximate.", "A shell's centre is the mean energy of the middle 80% of its filled states, over all its element's atoms, and its marks are the means around their 10% and 90% points. Its count includes its share of the bonds, so a formally empty shell has one too.", "Energies are from the Fermi level, and states are counted down to −17 eV. A shell may have gaps between its marks, so its centre is a mean and needn't be a level. Weight in a distant band can pull a mark far out, and the centre too.", "Densities of states are of both spins, and are converged to about 5%, except beside narrow peaks and in dips. Those at the Fermi level are averaged over about 0.1 eV, so beside a steep edge they take in its tail."], "caution": "Some of these results are doubtful; see the notes after them.", "structure": {"cell": {"a": 14.654, "c": 9.124}, "sites": [["Mg", "3a", 0, 0, 0], ["Mg", "9b", 0.0951, 0.9049, 0.4885], ["Mg", "9b", 0.1165, 0.8835, 0.8878], ["Mg", "9b", 0.1982, 0.8018, 0.1203], ["Mg", "18c", 0.0417, 0.3601, 0.3657], ["Al", "9b", 0.2073, 0.7927, 0.6103], ["Al", "9b", 0.2703, 0.7297, 0.3756], ["Al", "18c", 0.1489, 0.4821, 0.8529], ["P", "3a", 0, 0, 0.2854]], "relaxed_in": "r²SCAN", "starting_structure": "a calculated one from the Materials Project"}, "values": {"filled_shells": {"Al 3p": {"electrons_per_atom": 3.0, "centre_eV": -3.34, "lower_mark_eV": -6.8, "upper_mark_eV": -0.9}, "P 3p": {"electrons_per_atom": 3.8, "centre_eV": -3.7, "lower_mark_eV": -7.1, "upper_mark_eV": -1.0}}, "states_at_the_fermi_level_per_eV_per_atom": 0.36, "mean_states_per_eV_per_atom_in_ranges_from_the_fermi_level": {"−1.5 to 0 eV": 0.33, "−0.3 to 0 eV": 0.32, "0 to 0.3 eV": 0.42, "0 to 1.5 eV": 0.42}, "shares_at_the_fermi_level_percent": {"Al 3p": 37, "P 3p": 6, "the rest": 57}, "states_at_the_fermi_level_per_eV_per_atom_of_its_element": {"Al 3p": 0.33, "P 3p": 0.59}}, "ground_state": {"method": "r²SCAN", "program": "our DFT code", "energy_above_hull_meV_per_atom": 83, "magnetic_order": "none"}, "notes_on_the_results": {"notes": ["Within 1.5 eV of the Fermi level the density of states, per eV and atom and averaged over about 0.1 eV, is highest (0.46) at +0.65 eV. Within 1.5 eV of the Fermi level it is lowest (0.23) at −0.75 eV.", "The rest of the states lies in shells that aren't named, such as most elements' outer s, or in no orbital, as between the atoms. At the Fermi level it is so large that the named shells are a poor description. Most metals' empty p shells aren't projected on, so their neighbours' counts and shares take in part of that weight."]}, "run_times": {"this_property": ["Our DFT code, r²SCAN single point with density of states (29 atoms, 5×5×5 k-mesh, 9×9×9 k-mesh for the density of states): 2.2 min on 16 vCPUs (Intel Xeon)."]}}